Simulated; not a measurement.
{"formula": "YNi2B2", "space_group": "C2/c", "property": "Bader charges", "method": {"name": "r²SCAN, with Bader's analysis of the density", "program": "our DFT code", "known_error": "In our tests on over 100 crystals, our DFT code's and VASP's mean charges of an element differed by 0.01 e in the median, and by about 0.3 e at most, in perchlorates, where our DFT code's match a calculation with all the electrons."}, "notes": ["A Bader charge is not an oxidation state: in a salt it's usually smaller, and in an alloy it also counts how the atoms share the space.", "Our own script averages the atoms' charges, and gives any maximum of the density on a bond between two like atoms of a non-metal or metalloid to those atoms.", "Electrons between the atoms, as in an electride, count as an atom's unless the density has a maximum there."], "structure": {"cell": {"a": 8.372, "b": 5.286, "c": 6.796, "beta": 126.97}, "sites": [["Y", "4e", 0, 0.1181, 0.25], ["Ni", "8f", 0.125, 0.406, 0.7005], ["B", "8f", 0.1708, 0.3258, 0.0265]], "relaxed_in": "r²SCAN", "starting_structure": "a calculated one from the Materials Project"}, "values": {"mean_charges_e": {"Y": 1.77, "Ni": -0.33, "B": -0.55}, "mean_basin_volumes_Å3": {"Y": 14.2, "Ni": 13.2, "B": 9.7}}, "ground_state": {"method": "r²SCAN", "program": "our DFT code", "energy_above_hull_meV_per_atom": 0, "magnetic_order": "none"}, "run_times": {"this_property": ["Our DFT code, r²SCAN single point with Bader charges (10 atoms, 720 k-points): 8 s on 16 vCPUs (AMD EPYC)."]}}